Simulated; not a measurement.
{"formula": "Y3Au7Si4", "space_group": "C2/m", "property": "Mössbauer parameters", "of": {"nucleus": "197Au"}, "method": {"name": "r²SCAN", "program": "dft", "known_error": "Those of linear gold(I) were 11 to 38% too small, and those of square-planar gold(III) up to 1.9 mm/s off, most of all where the measured one is near zero."}, "notes": ["Spin–orbit coupling is left out, which can move the gradients at and beside Au. In our tests it moved some heavy elements' by next to nothing, and Bi's in Bi₂Se₃ by over half.", "The line was fitted to shifts from −1.47 to +2.45 mm/s, so one outside that range may be further off."], "caution": "Some of these results are doubtful; see the notes after them.", "values": {"sites": {"Au1": {"isomer_shift_mm_per_s": null, "quadrupole_splitting_mm_per_s": -1.33, "Vzz_1e21_V_per_m2": -12.2, "asymmetry": 0.35, "Vzz_axis": "towards a neighbouring Si"}, "Au2": {"isomer_shift_mm_per_s": null, "quadrupole_splitting_mm_per_s": 1.83, "Vzz_1e21_V_per_m2": 16.1, "asymmetry": 0.67, "Vzz_axis": "at 76° to its shortest bond (to Si)"}, "Au3": {"isomer_shift_mm_per_s": null, "quadrupole_splitting_mm_per_s": -1.11, "Vzz_1e21_V_per_m2": -10.3, "asymmetry": 0.28, "Vzz_axis": "at 37° to its shortest bond (to Si)"}, "Au4": {"isomer_shift_mm_per_s": null, "quadrupole_splitting_mm_per_s": -0.8, "Vzz_1e21_V_per_m2": -7.0, "asymmetry": 0.72, "Vzz_axis": "at 31° to its shortest bond (to Si)"}}}, "structure": {"cell": {"a": 15.896, "b": 4.266, "c": 9.507, "beta": 125.88}, "sites": [["Y", "2a", 0, 0, 0], ["Y", "4i", 0.3146, 0, 0.3163], ["Au", "2c", 0, 0, 0.5], ["Au", "4i", 0.1559, 0, 0.4111], ["Au", "4i", 0.3184, 0, 0.962], ["Au", "4i", 0.4942, 0, 0.7129], ["Si", "4i", 0.1207, 0, 0.8373], ["Si", "4i", 0.3347, 0, 0.7195]], "relaxed_in": "r²SCAN", "starting_structure": "a calculated one from the Alexandria database"}, "ground_state": {"method": "r²SCAN", "program": "dft", "energy_above_hull_meV_per_atom": 27, "magnetic_order": "none"}, "notes_on_the_results": {"notes": ["The parameters are for atoms at rest. Velocities are for the γ ray of 77.3 keV. The splitting has the sign of eQVzz, for the ground level's tabulated quadrupole moment Q of +547 mb (Stone, IAEA, INDC(NDS)-0833, 2021). A site's number counts its element's sites in the structure's order.", "At Au1 the isomer shift comes out as +2.14 mm/s.", "At Au2 the isomer shift comes out as +2.73 mm/s.", "At Au3 the isomer shift comes out as +3.13 mm/s.", "At Au4 the isomer shift comes out as +1.49 mm/s.", "At Au4, a coarser mesh of k-points changes the quadrupole splitting by 0.04 mm/s.", "By Löwdin's projections in the DFT code, Au1's d orbitals hold 9.62 electrons, and dxy + dx²−y² − (dxz + dyz)/2 − dz² is +0.11, with z along the axis of Vzz; Au2's d orbitals hold 9.59 electrons, and dxy + dx²−y² − (dxz + dyz)/2 − dz² is −0.06, with z along the axis of Vzz; Au3's d orbitals hold 9.56 electrons, and dxy + dx²−y² − (dxz + dyz)/2 − dz² is +0.03, with z along the axis of Vzz. These counts move charge from anions to cations, so they compare only between sites with like neighbours, and to about 0.03 electron. A positive imbalance makes Vzz more positive, but uneven p orbitals, which aren't counted, often outweigh it.", "The isomer shift is against a source in Pt, from the density at the nucleus by a straight line that is fitted to the measured shifts of 12 sites. It misses those by nearly a fifth of their range, so the shift isn't given as a value."]}, "run_times": {"this_property": ["r²SCAN single point with electric field gradients (14 atoms, 675 k-points): 35 s on 16 vCPUs (Intel Xeon).", "r²SCAN single point with electric field gradients on a coarser k-mesh as a check (14 atoms, 400 k-points): 2.2 min on 4 vCPUs (Intel Xeon).", "r²SCAN single point (14 atoms, 400 k-points): 22 s on 16 vCPUs (AMD EPYC).", "Together these used 24 vCPU-minutes."]}}